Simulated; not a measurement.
{"formula": "Sr2Rh7P6", "space_group": "P-42_1m", "property": "plasma frequency and Fermi velocity", "method": {"name": "r²SCAN", "program": "The DFT code and BoltzTraP2 26.3.1", "known_error": "In our tests on 28 metals, its plasma frequencies missed the measured ones by 13% in the median and were mostly too high, most of all in the magnets Fe and FeSn, at 1.7 and 2.6 times the measured."}, "notes": ["BoltzTraP2 interpolated the bands from 54 irreducible k-points. The sums over the Fermi surface are at 300 K, without spin–orbit coupling. The plasma frequency is Drude's, unscreened. All electrons are taken to have one mean free path λ, which isn't calculated. Correlations that make electrons heavier are left out."], "values": {"plasma_frequency_eV": 2.26, "rms_fermi_velocity_1e5_m_per_s": 2.54, "resistivity_times_mean_free_path_1e-16_ohm_m2": 27.2, "lowest_plasma_frequency_eV": 1.51, "highest_plasma_frequency_eV": 3.28, "resistivity_times_mean_free_path_along_best_axis_1e-16_ohm_m2": 12.9, "resistivity_times_mean_free_path_along_worst_axis_1e-16_ohm_m2": 61.1}, "structure": {"cell": {"a": 11.116, "c": 4.107}, "sites": [["Sr", "4e", 0.161, 0.661, 0.2495], ["Rh", "2a", 0, 0, 0], ["Rh", "4e", 0.3469, 0.8469, 0.7384], ["Rh", "8f", 0.0374, 0.2233, 0.7526], ["P", "4e", 0.4272, 0.9272, 0.236], ["P", "8f", 0.1113, 0.1422, 0.2735]], "relaxed_in": "r²SCAN", "starting_structure": "a measured one from the Crystallography Open Database"}, "ground_state": {"method": "r²SCAN", "program": "dft", "energy_above_hull_meV_per_atom": 7, "magnetic_order": "none"}, "notes_on_the_results": {"notes": ["The plasma frequency is 1.51 eV in the ab plane and 3.28 along c, with a root mean square of 2.26. On their own k-mesh, these sums have 0.51 states per eV and atom at the Fermi level.", "The resistivity times λ is 61.1 × 10⁻¹⁶ Ω m² in the ab plane and 12.9 along c, with a harmonic mean of 27.2."]}, "run_times": {"this_property": ["r²SCAN single point with band energies, 3 runs (30 atoms, 90 k-points): from 39 s (bands at 27 k-points) to 2.8 min (bands at 320 k-points) on 16 vCPUs (AMD EPYC), summing to 4.4 min.", "BoltzTraP2, band interpolation and Boltzmann transport, 2 runs (30 atoms, 13 bands): 2 s (27 irreducible k-points) and 2 s (54 irreducible k-points) on 4 vCPUs (Intel Xeon).", "Together these used 71 vCPU-minutes."]}}